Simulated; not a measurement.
{"formula": "C20H14CuN10O14S4", "space_group": "P-1", "property": "relaxed structure and formation energy", "method": {"name": "r²SCAN+rVV10", "program": "dft", "known_error": "On molecular and organic crystals with hydrogen in our tests, none with a Hubbard U, it put 14 formation energies 0.1 eV per atom below their measured enthalpies, and made volumes 5% too small, on average. Its competing phases and elements may have used any of our builds. Put on one zero, their energies agreed within 0.13 meV per atom in nine of ten, but about one magnetic run in fifty ended in another state."}, "notes": ["The hull is built from a list of measured and predicted phases of these elements, in the same method. Most of those were relaxed by a learned potential and then loosely by DFT, which in a few left the potential's cell as it was.", "In our tests the cohesive energies of 22 transition metals missed by 0.4 eV per atom on average, and a compound carries its elements' errors in proportion.", "The formation energy leaves out zero-point energy, which matters with so much hydrogen.", "An organic compound can lie far above the hull and still keep, since its bonds change only over high barriers.", "The groups are judged by their atoms' distances, and leave out bonds to metals.", "A label such as C1 counts that element's sites, in the structure's order.", "The formation energy is relative to fcc Cu, graphite, O₂ molecules, N₂ molecules, H₂ molecules and orthorhombic S₈.", "Our list of phases has no other structure of this formula, so none was compared.", "r²SCAN binds monovalent Cu in oxides too weakly against divalent Cu and the metal, by about 0.1 eV for each Cu atom in our test against measurement. So it makes Cu₂O unstable against CuO and Cu, though the real one is stable.", "Without a U, the gap in r²SCAN+rVV10 of a compound with moments on an open d shell can be several times too narrow.", "r²SCAN+rVV10 can choose the wrong magnetic order, or give one to a crystal that really has none."], "caution": "Some of these results are doubtful; see the notes after them.", "values": {"formation_energy_eV_per_atom": -0.088, "energy_above_hull_meV_per_atom": 548, "cohesive_energy_eV_per_atom": 4.71, "band_gap_eV": 1.66, "gap_is_direct": false, "least_direct_gap_eV": 1.71, "density_g_per_cm3": 1.9, "volume_Å3_per_atom": 11.23, "magnetic_order": "ferromagnetic", "kind_of_order_is_decided_in_this_method": false, "net_moment_μB_per_formula_unit": 1.0, "covalent_groups_of_non_metals_per_formula_unit": {"C6H2N3O7": 2, "C8H10N4S4": 1}, "dimensions_of_bonding": 1, "is_polar": false, "nearest_neighbours_Å": {"C–H": 1.08, "O–N": 1.22, "C–O": 1.26, "C–N": 1.3, "C–C": 1.37, "C–S": 1.72, "Cu–O": 1.94}, "neighbours": {"Cu": "4 O (2 at 1.94 and 2 at 2.37 Å) and 2 N at 1.98 Å [CuO₄N₂ octahedron, uneven bonds, angles 79 to 101°]", "C1, C5 and C6": "2 C at 1.37 to 1.45 Å and 1 N at 1.45 to 1.46 Å", "C2": "1 O at 1.26 Å and 2 C at 1.44 and 1.45 Å", "C3 and C7": "1 H at 1.08 Å and 2 C at 1.37 to 1.39 Å (C–C–C 118 to 119°)", "C4": "3 H at 1.09 Å and 1 C at 1.48 Å", "C8": "1 N at 1.31 Å, 1 C at 1.48 Å (N–C–C 126°) and 1 S at 1.72 Å", "C9": "2 H at 1.09 Å (109° apart), 1 C at 1.52 Å and 1 S at 1.81 Å (C–C–S 111°)", "C10": "1 N at 1.30 Å and 2 S at 1.73 Å", "O1": "1 N at 1.24 Å and 1 Cu at 2.37 Å (N–O–Cu 130°)", "O2": "1 C at 1.26 Å and 1 Cu at 1.94 Å (C–O–Cu 132°)", "O3, O4, O5, O6 and O7": "1 N at 1.22 to 1.23 Å", "N1, N3 and N4": "2 O at 1.22 to 1.24 Å (122 to 125° apart) and 1 C at 1.45 to 1.46 Å", "N2": "1 C at 1.31 Å, 1 N at 1.36 Å (C–N–N 116°) and 1 Cu at 1.98 Å", "N5": "1 C at 1.30 Å and 1 N at 1.36 Å (C–N–N 111°)", "H1, H2, H3, H4, H5, H6 and H7": "1 C at 1.08 to 1.09 Å", "S1 and S2": "2 C at 1.72 to 1.81 Å (88 to 99° apart)"}, "lowest_mixture_of_other_formulas": [{"formula": "C3H3O3N3", "space_group": "C2/c", "share_of_atoms": 0.571, "formation_energy_eV_per_atom": -0.711, "structure_is_from": "the Materials Project"}, {"formula": "NH4HCO3", "space_group": "Pccn", "share_of_atoms": 0.159, "formation_energy_eV_per_atom": -0.965, "structure_is_from": "the Materials Project"}, {"formula": "C", "share_of_atoms": 0.143}, {"formula": "CO2", "space_group": "Pa-3", "share_of_atoms": 0.048, "formation_energy_eV_per_atom": -1.384, "structure_is_from": "the Materials Project"}, {"formula": "CuS2", "space_group": "Pnnm", "share_of_atoms": 0.048, "formation_energy_eV_per_atom": -0.214, "structure_is_from": "the Materials Project"}, {"formula": "S", "share_of_atoms": 0.032}], "energy_above_that_mixture_meV_per_atom": 548}, "structure": {"cell": {"a": 8.895, "b": 9.128, "c": 10.327, "alpha": 65.23, "beta": 86.98, "gamma": 69.23}, "sites": [["Cu", "1a", 0, 0, 0], ["C", "2i", 0.0784, 0.3475, 0.7252], ["C", "2i", 0.0987, 0.1851, 0.7211], ["C", "2i", 0.1449, 0.463, 0.6315], ["C", "2i", 0.2007, 0.071, 0.2329], ["C", "2i", 0.1969, 0.1555, 0.6121], ["C", "2i", 0.2336, 0.424, 0.5287], ["C", "2i", 0.2623, 0.2689, 0.5186], ["C", "2i", 0.2912, 0.9668, 0.1568], ["C", "2i", 0.4508, 0.4502, 0.0488], ["C", "2i", 0.4829, 0.7724, 0.0737], ["O", "2i", 0.0544, 0.7023, 0.0697], ["O", "2i", 0.0405, 0.0748, 0.8001], ["O", "2i", 0.0702, 0.4411, 0.2046], ["O", "2i", 0.1338, 0.9296, 0.6157], ["O", "2i", 0.3131, 0.6558, 0.4652], ["O", "2i", 0.3436, 0.5324, 0.3204], ["O", "2i", 0.3823, 0.9162, 0.5952], ["N", "2i", 0.0213, 0.5956, 0.1769], ["N", "2i", 0.2295, 0.9388, 0.0609], ["N", "2i", 0.2398, 0.9876, 0.6076], ["N", "2i", 0.302, 0.5457, 0.4317], ["N", "2i", 0.3365, 0.83, 0.0118], ["H", "2i", 0.0874, 0.1688, 0.1695], ["H", "2i", 0.127, 0.5828, 0.6388], ["H", "2i", 0.1727, -0.0143, 0.3345], ["H", "2i", 0.2728, 0.1347, 0.2544], ["H", "2i", 0.3399, 0.2364, 0.4426], ["H", "2i", 0.3507, 0.5333, 0.0813], ["H", "2i", 0.4749, 0.6607, 0.8561], ["S", "2i", 0.3497, 0.3764, 0.9541], ["S", "2i", 0.4966, 0.8555, 0.1935]], "relaxed_in": "r²SCAN+rVV10", "before_relaxation": {"source": "a measured one from the Crystallography Open Database", "space_group": "P-1", "cell": {"a": 8.967, "b": 9.262, "c": 10.649, "alpha": 66.88, "beta": 85.43, "gamma": 70.61}, "sites": [["Cu", "1a", 0, 0, 0], ["C", "2i", 0.0837, 0.3393, 0.7297], ["C", "2i", 0.1156, 0.1757, 0.7319], ["C", "2i", 0.1386, 0.4587, 0.6313], ["C", "2i", 0.1939, 0.0803, 0.2279], ["C", "2i", 0.2128, 0.1493, 0.6233], ["C", "2i", 0.2311, 0.4201, 0.5327], ["C", "2i", 0.2713, 0.2644, 0.5277], ["C", "2i", 0.2838, 0.9683, 0.159], ["C", "2i", 0.4518, 0.4473, 0.0438], ["C", "2i", 0.4726, 0.7713, 0.0822], ["O", "2i", 0.0361, 0.7109, 0.0615], ["O", "2i", 0.0695, 0.059, 0.8149], ["O", "2i", 0.0747, 0.4596, 0.198], ["O", "2i", 0.1593, 0.928, 0.6127], ["O", "2i", 0.2486, 0.6841, 0.4334], ["O", "2i", 0.3677, 0.5122, 0.3429], ["O", "2i", 0.4028, 0.9092, 0.6288], ["N", "2i", 0.0147, 0.6081, 0.1699], ["N", "2i", 0.2242, 0.932, 0.072], ["N", "2i", 0.261, 0.9829, 0.6214], ["N", "2i", 0.2884, 0.5472, 0.4298], ["N", "2i", 0.332, 0.8188, 0.0259], ["H", "2i", 0.0964, 0.1539, 0.1758], ["H", "2i", 0.1128, 0.5641, 0.6325], ["H", "2i", 0.1714, 0.0151, 0.3181], ["H", "2i", 0.256, 0.1442, 0.2344], ["H", "2i", 0.336, 0.2388, 0.4615], ["H", "2i", 0.3699, 0.5123, 0.0839], ["H", "2i", 0.4801, 0.6472, 0.8821], ["S", "2i", 0.3605, 0.3737, 0.9457], ["S", "2i", 0.4847, 0.8641, 0.1919]]}}, "measured": ["Measured at 291 K: a = 8.967 Å, b = 9.262 Å, c = 10.649 Å, α = 66.88°, β = 85.43° and γ = 70.61° (Zeitschrift für Kristallographie - New Crystal Structures 226, 459, 2011; COD 8103249). The relaxed volume is 7.7% smaller. In the measured cell, the relaxed fractional coordinates put the farthest atom 0.61 Å from its measured place."], "notes_on_the_results": {"notes": ["DFT reaches this structure both by itself and after a learned potential has taken the relaxation's first steps. No distortion of lower symmetry was looked for, except any that an order of spins or orbitals brings, so the crystal may be unstable against one.", "The crystal's relaxation moved far from the starting structure.", "Its volume ends 8% smaller than in the measured structure from which it began. The calculation leaves out thermal and zero-point expansion.", "The strongest bonds, judged by their lengths, form chains, and the shortest contact between those is O–H at 2.46 Å. Between atoms other than H it is O–O at 2.98 Å.", "The magnetic order is undecided, since the lowest states are too close to rank with confidence. The spins lie 8.9 Å or more apart and hardly couple, so they would be paramagnetic at all but the lowest temperatures.", "The band gap runs from the top of the valence bands at the zone-boundary point k = (0.5, 0.5, 0.5) in the majority spin to the bottom of the conduction bands at the zone-boundary point k = (0, 0, 0.5) in the other. The least direct gap within one spin lies at a point near k = (0.32, 0.46, −0.21). Here k is in the reciprocal axes of the conventional cell."]}, "run_times": {"relaxation_and_ground_state": ["The learned potential PET-MAD, first guess at the structure, which DFT may not use (63 atoms): 65 s on 4 vCPUs (AMD EPYC).", "r²SCAN+rVV10 single point, 17 runs: from 10 s (63 atoms, 18 k-points, light settings) to 37 s (126 atoms, 12 k-points, spin-polarised, light settings) on 16 vCPUs (AMD EPYC), summing to 6.4 min.", "r²SCAN+rVV10 relaxation, 6 runs (spin-polarised): from 17 s (63 atoms, 12 k-points, 2 steps) to 2.2 min (63 atoms, 12 k-points, 23 steps) on 16 vCPUs (AMD EPYC), summing to 6.8 min.", "r²SCAN+rVV10 single point with band energies, 3 runs (63 atoms, 64 k-points, spin-polarised): from 64 s (bands at 15 k-points) to 1.8 min (bands at 61 k-points) on 16 vCPUs (AMD EPYC), summing to 4.5 min.", "Together these used 4.8 vCPU-hours."]}}